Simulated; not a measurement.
{"formula": "Hf6Al7", "space_group": "R-3m", "property": "orbital make-up of the electronic states", "method": {"name": "r²SCAN, with Löwdin's projections of the states", "program": "our DFT code", "known_error": "In our tests on 61 crystals, our DFT code and VASP agreed within 0.05 eV on a centre and 1 point on a share nine times in ten, but another choice of orbitals often changes a share by 10 to 60% of itself, and typically moves a centre by 0.1 eV, or by 0.3 for an early metal's d and 0.7 for a metal's p."}, "notes": ["Our DFT code projects the states on free atoms' orbitals, made orthogonal by Löwdin's method, and our own script averages over energy, so counts and shares are approximate.", "A shell's centre is the mean energy of the middle 80% of its filled states, over all its element's atoms, and its marks are the means around their 10% and 90% points. Its count includes its share of the bonds, so a formally empty shell has one too.", "Energies are from the Fermi level, and states are counted down to −17 eV. A shell may have gaps between its marks, so its centre is a mean and needn't be a level. Weight in a distant band can pull a mark far out, and the centre too.", "Densities of states are of both spins, and are converged to about 5%, except beside narrow peaks and in dips. Those at the Fermi level are averaged over about 0.1 eV, so beside a steep edge they take in its tail.", "The rest of the states lies in shells that aren't named, such as most elements' outer s, or in no orbital, as between the atoms. Most metals' empty p shells aren't projected on, so their neighbours' counts and shares take in part of that weight.", "These states are calculated without spin–orbit coupling, which would split Hf 5d."], "structure": {"cell": {"a": 5.301, "c": 29.099}, "sites": [["Hf", "6c", 0, 0, 0.1657], ["Hf", "6c", 0, 0, 0.3508], ["Hf", "6c", 0, 0, 0.4543], ["Al", "3a", 0, 0, 0], ["Al", "18h", 0.1643, 0.8357, 0.7424]], "relaxed_in": "r²SCAN", "starting_structure": "a calculated one from the Alexandria database"}, "values": {"filled_shells": {"Hf 5d": {"electrons_per_atom": 3.1, "centre_eV": -1.73, "lower_mark_eV": -4.7, "upper_mark_eV": -0.4}, "Al 3p": {"electrons_per_atom": 2.3, "centre_eV": -3.58, "lower_mark_eV": -7.5, "upper_mark_eV": -1.0}}, "states_at_the_fermi_level_per_eV_per_atom": 0.39, "mean_states_per_eV_per_atom_in_ranges_from_the_fermi_level": {"−1.5 to 0 eV": 0.71, "−0.3 to 0 eV": 0.35, "0 to 0.3 eV": 0.38, "0 to 1.5 eV": 0.55}, "shares_at_the_fermi_level_percent": {"Hf 5d": 78, "Al 3p": 11, "the rest": 10}, "states_at_the_fermi_level_per_eV_per_atom_of_its_element": {"Hf 5d": 0.65, "Al 3p": 0.082}}, "ground_state": {"method": "r²SCAN", "program": "our DFT code", "energy_above_hull_meV_per_atom": 0, "magnetic_order": "none"}, "notes_on_the_results": {"notes": ["Within 1.5 eV of the Fermi level the density of states, per eV and atom and averaged over about 0.1 eV, is highest (1.01) at −0.80 eV. It stays above half of that from −2.53 to −0.28 eV, which reaches beyond those 1.5 eV. Within 1.5 eV of the Fermi level it is lowest (0.31) at −0.10 eV."]}, "run_times": {"this_property": ["Our DFT code, r²SCAN single point with density of states (13 atoms, 8×8×8 k-mesh, 15×15×15 k-mesh for the density of states): 53 s on 16 vCPUs (AMD EPYC)."]}}